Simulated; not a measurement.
{"formula": "La2Se3", "space_group": "R-3c", "property": "orbital make-up of the electronic states", "method": {"name": "r²SCAN+rVV10, with Löwdin's projections of the states", "program": "our DFT code", "known_error": "In our tests on 61 crystals, our DFT code and VASP agreed within 0.05 eV on a centre and 1 point on a share nine times in ten, but another choice of orbitals often changes a share by 10 to 60% of itself, and typically moves a centre by 0.1 eV, or by 0.3 for an early metal's d and 0.7 for a metal's p."}, "notes": ["Our DFT code projects the states on free atoms' orbitals, made orthogonal by Löwdin's method, and our own script averages over energy, so counts and shares are approximate.", "A shell's centre is the mean energy of the middle 80% of its filled states, over all its element's atoms, and its marks are the means around their 10% and 90% points. Its count includes its share of the bonds, so a formally empty shell has one too.", "Energies are from the valence-band top, and states are counted down to −12 eV, or −17 for La 5d and Se 4p. A shell may have gaps between its marks, so its centre is a mean and needn't be a level. Weight in a distant band can pull a mark far out, and the centre too.", "The shares of the highest filled and the lowest empty state are means over any states that are degenerate with them. Those within 0.3 eV can differ, since a flatter band nearby can outweigh that state.", "The rest of the states lies in shells that aren't named, such as most elements' outer s, or in no orbital, as between the atoms. Most metals' empty p shells aren't projected on, so their neighbours' counts and shares take in part of that weight.", "The d shell of La is wide enough to take in part of the neighbours' states, so its weight in the filled states can be too high.", "The f shell of La is empty in the free atom, so its count is mixed in from other states, and its weight in the filled states depends much on the projection.", "r²SCAN puts the empty f levels of La too low, so their share of the lowest empty states can be too high.", "These states are calculated without spin–orbit coupling, which would split Se 4p.", "The remaining notes are on the crystal's structure and ground state.", "The gap in r²SCAN+rVV10 is typically 20 to 30% too narrow, by our tests."], "caution": "The crystal's structure or ground state is in some doubt; see the notes after the results.", "values": {"filled_shells": {"La 5d": {"electrons_per_atom": 1.7, "centre_eV": null, "lower_mark_eV": null, "upper_mark_eV": -0.7}, "La 4f": {"electrons_per_atom": 0.2, "centre_eV": -0.69, "lower_mark_eV": -3.3, "upper_mark_eV": -0.1}, "Se 4p": {"electrons_per_atom": 4.7, "centre_eV": -1.17, "lower_mark_eV": -2.2, "upper_mark_eV": -0.2}}, "shares_within_0.3_eV_of_the_valence_band_top_percent": {"Se 4p": 87, "La 4f": 5, "La 5d": 5, "the rest": 3}, "shares_within_0.3_eV_of_the_conduction_band_bottom_percent": {"La 5d": 72, "La 4f": 19, "Se 4p": 4, "the rest": 5}, "shares_of_the_highest_filled_state_percent": {"Se 4p": 89, "La 4f": 5, "La 5d": 3, "the rest": 3}, "shares_of_the_lowest_empty_state_percent": {"La 5d": 82, "La 4f": 11, "Se 4p": 2, "the rest": 5}}, "structure": {"cell": {"a": 7.622, "c": 19.794}, "sites": [["La", "12c", 0, 0, 0.1457], ["Se", "18e", 0.2946, 0, 0.25]], "relaxed_in": "r²SCAN+rVV10", "starting_structure": "a calculated one from the Alexandria database"}, "ground_state": {"method": "r²SCAN+rVV10", "program": "our DFT code", "energy_above_hull_meV_per_atom": 110, "magnetic_order": "none"}, "notes_on_the_results": {"notes": ["Part of La 5d lies far down, among the s bands, which pull its lower mark down to −10.3 eV, and can pull its centre too, which comes out at −2.35 eV, so neither is given as a value.", "The remaining notes are on the crystal's structure and ground state.", "The crystal lies 110 meV per atom above another structure of this formula, one built by analogy with a form of Pm₂Se₃, in space group Pnma."]}, "run_times": {"this_property": ["Our DFT code, r²SCAN+rVV10 single point with density of states (10 atoms, 4×4×4 k-mesh, 9×9×9 k-mesh for the density of states): 31 s on 16 vCPUs (Intel Xeon)."]}}